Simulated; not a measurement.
{"formula": "Ca3ZnGa3", "space_group": "C2/m", "property": "Bader charges", "method": {"name": "r²SCAN, with Bader's analysis of the density", "program": "our DFT code", "known_error": "In our tests on over 100 crystals, our DFT code's and VASP's mean charges of an element differed by 0.01 e in the median, and by about 0.3 e at most, in perchlorates, where our DFT code's match a calculation with all the electrons."}, "notes": ["Sites are numbered by element in the order of the structure's list, and are given only where an element's atoms differ by 0.05 e or more.", "A Bader charge is not an oxidation state: in a salt it's usually smaller, and in an alloy it also counts how the atoms share the space.", "Our own script averages the atoms' charges, and gives any maximum of the density on a bond between two like atoms of a non-metal or metalloid to those atoms.", "Electrons between the atoms, as in an electride, count as an atom's unless the density has a maximum there."], "structure": {"cell": {"a": 10.936, "b": 4.442, "c": 14.703, "beta": 110.79}, "sites": [["Ca", "4i", 0.0381, 0, 0.3843], ["Ca", "4i", 0.1071, 0, 0.9228], ["Ca", "4i", 0.2478, 0, 0.2285], ["Zn", "4i", 0.2532, 0, 0.6027], ["Ga", "4i", 0.3686, 0, 0.4576], ["Ga", "4i", 0.3991, 0, 0.9226], ["Ga", "4i", 0.4569, 0, 0.7666]], "relaxed_in": "r²SCAN", "starting_structure": "a calculated one from the Alexandria database"}, "values": {"mean_charges_e": {"Ca": 1.35, "Zn": -0.53, "Ga": -1.17}, "charges_of_unlike_sites_e": {"Ga1": -0.76, "Ga2": -1.37, "Ga3": -1.37}, "mean_basin_volumes_Å3": {"Ca": 15.6, "Zn": 22.7, "Ga": 32.5}}, "ground_state": {"method": "r²SCAN", "program": "our DFT code", "energy_above_hull_meV_per_atom": 15, "magnetic_order": "none"}, "run_times": {"this_property": ["Our DFT code, r²SCAN single point with Bader charges (14 atoms, 288 k-points): 19 s on 16 vCPUs (AMD EPYC)."]}}